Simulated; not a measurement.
{"film": "amorphous In–Ga–Zn oxide (In:Ga:Zn = 2:1:2)", "defect": "one added H", "series": "Added H atoms in amorphous In–Ga–Zn oxide (In:Ga:Zn = 2:1:2), from site to site", "method": "Plane-wave PAW DFT in our DFT code, at the one k-point (¼, ¼, ¼) and at the film's own fixed lattice. r²SCAN found the structures, with the middle of a smooth cutoff at 330 eV in the searches and then at 540 eV. HSE06, DD-PBE0 and HISS are single points at those structures, at 510 eV. DD-PBE0 has 1/ε∞ = 0.265 of exact exchange, by the film's calculated ε∞, and HISS is a double range-separated hybrid. An even number of electrons was relaxed without spin, and then tested for a lower magnetic state in r²SCAN, but in the hybrids only at saddles with a narrow gap. \"HSE06, relaxed\" is no single point, but has each structure converged again in HSE06. At each charge DFT relaxed starting structures about the site, and for a full shell that stayed there a learned potential proposed more. The lowest form at the site was taken, which needn't be the lowest in the cell. Where hops were searched, it then settled, step by step, into any lower minimum that it reaches with its electrons kept, either over less than 0.2 eV or, if that minimum is no hop away, by a way no higher than its lowest hop. Values are for the settled form unless they say otherwise. H was searched throughout one sphere, of radius 3.5 Å about an O, so its forms lie at different places. At +1 it's a hydroxyl. At −1 it was searched as H⁻ on metal, and separately as a hydroxyl beside two electrons that metals trap within 4.2 Å of the H, and a level takes the lower of those in each method unless it says otherwise. That second search mostly began by drawing two metals together as the O between them made way. It had no learned potential, hops or settling, so how fast its form arises is unknown, and charge 0 wasn't started from it. A formation energy has the Fermi level at the conduction edge, counts O from ½O₂ and H from ½H₂ at rest, and has Kumagai and Oba's correction for a charge's images. A level (q/q′) is the Fermi level at which those charges tie. Levels are counted from the same method's conduction edge in the perfect cell, with its atoms at rest, so a negative one is in the gap and a positive one in the band. That edge is at Γ, from a 2×2×2 mesh. Electrons that spread over more than a quarter of the atoms are the band's, and give no value. Atoms' shares and charges, lengths and harmonic wavenumbers are r²SCAN's. A free energy adds the ideal gas and three modes for each atom that comes or goes, and no other change in the film's vibrations or edges. To see whether the glass itself had relaxed, each full shell's form was undone, with any missing O put back in the best of up to 25 holes. A form one hop away wasn't, and may include such a gain. It's the end of one of the lowest few hops, and others may end lower. In, Ga and Zn count as bonded to O within 2.65, 2.35 and 2.5 Å, and to H within 2.45, 2.2 and 2.25. A bond to O is broken or made if it passes that by 0.15 Å on both sides. Coordinates are in Å from the O, the vacant site, the H or the middle of two H.", "film's_making": "The film is modelled by 7 cubic, periodic and stoichiometric cells of 161 atoms, with no surface and no hydrogen of their own. A learned potential cooled each from a melt, at 10 K/ps from 1,900 to 700 K, at no pressure. 1 more of this film's cells was dropped for beginning to crystallise. r²SCAN relaxed the cells to zero pressure, though a cube keeps a shear stress of about 1 GPa, and aged them: it put a vacancy (neutral, and +2) or a proton at each O, or a hydride beside each metal atom, relaxed, undid that and relaxed again, and kept any form that was over 0.04 eV lower with no O–O or metal–metal bond. A wider search can still find lower ones. A sputtered or ALD film isn't made so, and its structure may differ.", "known_errors": "At 34 sites r²SCAN's search was repeated with twice the effort and another seed. Of their 60 forms, 49 kept their energy within 0.05 eV. Seven came out lower, by up to 0.4 eV (about 30% of r²SCAN's gap), and four higher, by up to 0.75. Forms in five compositions were relaxed again in cells eight times as large, in r²SCAN at the lower cutoff and with no new search. Some bare vacancies then gave their electrons to the band, and fell by 0.4 to 1.5 eV (30% of r²SCAN's gap or more), so the small cell can hold forms that a film wouldn't. They were all three neutral ones whose filled level lay within 0.3 eV of the conduction edge, three of 13 from there to 0.7, and seven of nine at +1 within 0.6, but none of 13 deeper forms. With electrons kept at the defect, 39 levels moved by 0.05 eV (root mean square; 4% of that gap), and 81 formation energies by 0.06, but 20 others, in which more than five atoms move over 0.5 Å, by 0.18 (15%). At the same structures, 16 r²SCAN levels differed in VASP by 0.04 eV, and 40 formation energies by 0.07 (root mean squares; 3 and 5% of the gap). From each method's conduction edge, 29 levels lay on average 0.57 eV higher in r²SCAN than in the RPA with G₀W₀'s edge, and 0.40 higher in HSE06 (19 and 14% of G₀W₀'s gap). DD-PBE0's and HISS's differed from the RPA's by 2 and 5% of it (root mean squares), though their gaps are 17% wider. Those tests were made before the hydroxyl was searched at −1. With about twice the starts its energy stayed within 0.05 eV at 17 of 24 sites, fell at six, by up to 0.3 eV (about 25% of r²SCAN's gap), and rose at one, by 0.4. A site then also starts from the whole cell's other minima, which lowered about one in eight, by a median of 0.3 eV and up to 1.2. Others may be missed by as much. In cells eight times as large, 20 forms with two electrons trapped beside one H were relaxed again too. Five of the nine whose filled level lay over r²SCAN's conduction edge or within 0.3 eV of it gave them to the band, but none of 11 deeper ones. With their electrons kept, their levels moved by 0.05 eV (root mean square; 3% of r²SCAN's gap). With the hydroxyl, 13 r²SCAN levels differed in VASP by 0.02 eV (2% of the gap), and 11 lay on average 0.57 eV over the RPA's, HSE06's 0.36 over, DD-PBE0's 0.04 under and HISS's 0.06 over (19, 12, 1 and 2% of G₀W₀'s gap). The correction for images puts its whole charge at the H, which by a model of two point charges lowers its level by about 0.02 eV.", "lab_check": "We found no measured thermodynamic level or formation energy of this defect in an amorphous film, so those and their trends with composition are unchecked. r²SCAN and HSE06 make H a shallow donor in crystalline ZnO, In₂O₃ and β-Ga₂O₃, as H or muonium is observed to be, while DD-PBE0 and HISS put its (+1/−1) level 0.3 eV under β-Ga₂O₃'s conduction edge. In dense amorphous InGaZnO₄ each method makes the lowest H⁺ stabler than the lowest H⁻ up to the conduction edge, in all eight cells, and in HSE06 no neutral atom was stable at any of 58 sites, as measured carriers and muons imply. A hydroxyl beside two trapped electrons, which was searched after that check, is stabler than the cell's lowest H⁺ at the edge in one of them in DD-PBE0 and HISS, and in none in r²SCAN or HSE06. With no bar set, H⁻'s filled level there (at the 50 or so sites where it stood out from the valence band) was on average 27% shallower in HSE06 than a measured state that grows with H but may be OH's, and 3 to 6% deeper in HISS and DD-PBE0. Five of hydrogen's harmonic wavenumbers in crystalline ZnO and In₂O₃ were 5.3% from measured ones in r²SCAN (root mean square, with the stretches' anharmonicity taken out), which just misses our bar of 5%. HSE06's gap of amorphous InGaZnO₄ is 21% under measured ones, and DD-PBE0's and HISS's are 8 to 9% over.", "cell": {"atoms": "In28 Ga14 Zn28 O91", "side_Å": 12.74, "film's_density_g/cm³": 6.03}, "site": "cell 1, site 73, an O that was chosen at random, apart from its cell's others", "cell's_gap_eV": {"r²SCAN": 1.28, "HSE06": 2.4, "DD-PBE0": 3.24, "HISS": 3.3, "HSE06, relaxed": 2.45}, "calculated_static_permittivity_in_the_correction": 13.2, "charges": [{"charge": "+1", "starting_structures": "48, of which 11 went to another place or bonding", "hydrogen_is": "a hydroxyl", "hydrogen": [{"nearest_O_Å": 0.997, "next_O_Å": 1.7, "between_those_O_Å": 2.64, "nearest_O's_metals": "Ga at 1.91 Å (4 O), Zn at 2.08 Å (5 O), In at 2.57 Å (6 O)", "Bader_charge_e": 0.62}], "from_the_chosen_site_Å": 3.0, "film's_change": {"furthest_move": "Ga by 1.08 Å", "move_over_0.5_Å": "2 Ga, 4 O and 1 In", "bonds_broken": "3 In–O, 2 Ga–O and 1 Zn–O", "bonds_made": "1 In–O, 3 Ga–O and 3 Zn–O"}, "atoms_within_3.5_Å_xyz": "H 0.00 0.00 0.00; O -0.38 0.32 0.86; O 1.08 -0.82 -1.02; Ga 1.24 0.66 1.82; Ga 0.02 -2.36 -0.96; Zn -1.50 -1.05 1.97; O -1.38 -2.51 0.24; O -1.34 -1.52 -2.13; O 2.31 1.73 0.86; O -0.25 1.55 -2.75; O 1.92 -0.86 2.48; Ga -2.75 -1.61 -0.69; In 1.19 -0.11 -3.04; In -1.31 2.42 2.01", "H's_wavenumbers_cm⁻¹": [3109, 1116, 927], "formation_energy_eV": {"r²SCAN": -0.94, "HSE06": -0.84, "DD-PBE0": -0.49, "HISS": -0.54, "HSE06, relaxed": -0.8}, "of_which_the_images'_correction_in_r²SCAN_eV": 0.1}, {"charge": "0", "searched_without": "any start from the hydroxyl beside trapped electrons, which with one electron may be a form too, and the lowest", "starting_structures": "2, of which 1 gave electrons to the conduction band", "hydrogen_is": "H on metal", "hydrogen": [{"nearest_O_Å": 2.331, "its_metals": "Zn at 1.75 Å (4 O), Zn at 1.82 Å (3 O)", "Bader_charge_e": -0.18}], "from_the_chosen_site_Å": 2.19, "film's_change": {"furthest_move": "Zn by 0.30 Å"}, "formation_energy_eV": {"r²SCAN": 1.87, "HSE06": 2.27, "DD-PBE0": 2.29, "HISS": 2.43}}, {"charge": "−1", "searched_as": "H⁻ on metal", "starting_structures": "45, of which 6 went to another place or bonding and 7 gave electrons to the conduction band", "hydrogen_is": "H on metal", "hydrogen": [{"nearest_O_Å": 2.501, "its_metals": "Zn at 1.71 Å (3 O), Zn at 1.74 Å (4 O)", "Bader_charge_e": -0.43}], "from_the_chosen_site_Å": 2.27, "film's_change": {"furthest_move": "Zn by 0.56 Å", "move_over_0.5_Å": "1 Zn"}, "atoms_within_3.5_Å_xyz": "H 0.00 0.00 0.00; Zn 1.31 -0.42 -1.01; Zn 0.21 1.68 0.42; O -0.05 2.00 -1.50; O 2.28 -1.16 0.48; In -2.63 0.48 -0.22; O -2.06 -0.95 -1.58; O 1.63 1.34 1.80; O -1.71 1.92 1.06; O -0.96 -2.52 0.90; O 0.69 -1.95 -2.05; In 0.97 -2.58 1.62; O 2.59 0.70 -2.01; Zn -1.92 -2.68 -0.83; In -0.73 -0.96 -3.25", "H's_wavenumbers_cm⁻¹": [1292, 1068, 735], "highest_filled_Kohn–Sham_level_with_over_8%_on_H,_where_near_or_over_the_valence_edge_eV": {"r²SCAN": -0.4, "HSE06": -1.3, "DD-PBE0": -2.11, "HISS": -2.02, "HSE06, relaxed": -1.36}, "formation_energy_eV": {"r²SCAN": 1.45, "HSE06": 1.38, "DD-PBE0": 1.01, "HISS": 1.05, "HSE06, relaxed": 1.34}, "of_which_the_images'_correction_in_r²SCAN_eV": 0.11, "to_add_for_a_free_energy_eV": {"for its H, against 0.05 bar of H₂": {"100 °C": 0.31, "250 °C": 0.43}}}, {"charge": "−1", "searched_as": "a hydroxyl beside two trapped electrons", "starting_structures": "98, of which 52 gave electrons to the conduction band, 21 went to another place or bonding and 2 trapped their charge elsewhere in the film", "hydrogen_is": "a hydroxyl", "hydrogen": [{"nearest_O_Å": 0.973, "next_O_Å": 2.07, "between_those_O_Å": 2.74, "nearest_O's_metals": "Zn at 1.94 Å (4 O), Zn at 2.03 Å (4 O), In at 2.43 Å (6 O)", "Bader_charge_e": 0.56}], "trapped_electrons": {"of_the_highest_filled_level": "In with 4 O has 18% (and gains 0.68 e), Ga with 4 O has 10% (and gains 0.35 e)", "closest_of_those_metals": "In–Ga at 2.65 Å, against 2.95 in the perfect film"}, "from_the_chosen_site_Å": 0.91, "film's_change": {"furthest_move": "O by 1.49 Å", "move_over_0.5_Å": "3 O and 2 Ga", "bonds_broken": "2 In–O and 3 Ga–O", "bonds_made": "2 In–O, 2 Ga–O and 1 Zn–O"}, "atoms_within_3.5_Å_xyz": "H 0.00 0.00 0.00; O 0.30 -0.54 0.75; O -1.72 1.14 -0.01; Zn 0.69 0.84 2.05; In -2.08 -0.61 1.25; Zn 1.94 -1.62 0.25; In 1.88 1.46 -0.98; Ga -0.49 2.58 -0.61; O -1.77 -2.06 -0.25; O -0.41 -0.21 -2.73; In -0.34 -2.14 -1.83; O -1.20 0.90 2.64; O 2.99 -0.36 -0.76; O 1.09 -3.14 -0.59", "H's_wavenumbers_cm⁻¹": [3551, 907, 796], "trapped_electrons'_Kohn–Sham_level_eV": {"r²SCAN": 0.11, "HSE06": -0.33, "DD-PBE0": -1.06, "HISS": -0.72, "HSE06, relaxed": -0.59}, "formation_energy_eV": {"r²SCAN": 1.2, "HSE06": 1.02, "DD-PBE0": 0.69, "HISS": 0.85, "HSE06, relaxed": 0.97}, "of_which_the_images'_correction_in_r²SCAN_eV": 0.08, "relaxed_at_+1,_in_r²SCAN_at_the_lower_cutoff": {"over_the_form_given_at_+1_eV": 0.21, "film's_furthest_atom_from_its_first_place_Å": 0.67}}], "level_(+1/−1)_from_the_conduction_edge_eV": {"r²SCAN": 1.07, "HSE06": 0.93, "DD-PBE0": 0.59, "HISS": 0.69, "HSE06, relaxed": 0.88}, "that_level_with_each_form_at_−1_eV": {"searched as H⁻ on metal": {"r²SCAN": 1.2, "HSE06": 1.11, "DD-PBE0": 0.75, "HISS": 0.79, "HSE06, relaxed": 1.07}, "searched as a hydroxyl beside two trapped electrons": {"r²SCAN": 1.07, "HSE06": 0.93, "DD-PBE0": 0.59, "HISS": 0.69, "HSE06, relaxed": 0.88}}, "stable_charge_at_the_conduction_edge,_before_any_hop": {"r²SCAN": "+1", "HSE06": "+1", "DD-PBE0": "+1", "HISS": "+1", "HSE06, relaxed": "+1"}, "those_methods_agree_on_it": true, "notes": ["At charge +1, the film doesn't go back once the defect is undone, but in r²SCAN stays 0.21 eV over where it began.", "At charge 0, in relaxed HSE06, the electrons lie in the conduction band, so there is no value.", "At charge 0, the program warns of gap_may_close in relaxed HSE06.", "At charge 0, relaxing in HSE06 led to another structure, with a move of 1.6 Å, so that has no value.", "In the second form at −1, in r²SCAN, the highest filled level lies over the conduction edge or within 0.3 eV of it, so in a larger cell the band may take its electrons.", "In the second form at −1, a start whose charge was trapped further off, and so doesn't count as this defect's, lay 0.1 eV lower in the search.", "In the second form at −1, the film doesn't go back once the defect is undone, but in r²SCAN stays 0.23 eV over where it began."], "note_on_the_runs": "A run of rough relaxations has up to four, with the time of all and the steps of the longest.", "run_times": ["rough r²SCAN relaxations of a search, in our DFT code, 30 runs (161 to 162 atoms): 52 to 521 s each on 8 vCPUs (AMD EPYC, Intel Xeon).", "relaxations with a learned potential, and not DFT, 2 runs (162 atoms): 7 s each on one shared H100.", "r²SCAN relaxation and single point, in our DFT code, 6 runs (161 to 162 atoms): 136 to 627 s each on 8 vCPUs (AMD EPYC, Intel Xeon).", "single points in HSE06, DD-PBE0, HISS, with the search for lower states, in our DFT code, 4 runs (161 to 162 atoms): 36 to 68 s each on one H200.", "HSE06 relaxation and single point, in our DFT code, 4 runs (161 to 162 atoms): 19 to 48 s each on one H200.", "r²SCAN force constants by finite differences, in our DFT code, 3 runs (162 atoms): 172 to 723 s each on 8 vCPUs (AMD EPYC, Intel Xeon).", "the molecule H₂ in each method, in our DFT code (2 atoms): 104 s on one H200.", "rough r²SCAN relaxations of a search, in our DFT code, 27 runs (161 to 162 atoms): 205 to 1,475 s each on 4 vCPUs (AMD EPYC, Intel Xeon).", "single points in HSE06, DD-PBE0, HISS, with the search for lower states, in our DFT code (162 atoms): 41 s on one H100.", "HSE06 relaxation and single point, in our DFT code (162 atoms): 24 s on one H100.", "rough r²SCAN relaxations of a search, in our DFT code (161 atoms): 8 s on one H200.", "r²SCAN relaxation and single point, in our DFT code (161 atoms): 17 s on one H200.", "single points in r²SCAN, HSE06, DD-PBE0, HISS, with the search for lower states, in our DFT code (161 atoms): 134 s on one H200.", "single points in HSE06, with the search for lower states, in our DFT code (161 atoms): 34 s on one H200."]}